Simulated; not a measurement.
{"series": "CHCHCH*, on the clean faces of conductors", "what_changes": "the face", "about": "These values are gathered from the members' own records, and the series may have further members that aren't given here. A pair of members is compared in the methods that have both. The methods disagree on it if two put it in opposite orders, each by more than any stated margin, and it's otherwise too close to tell if one is within that margin. Signs are counted likewise. A percentage is null where the mean size is within the margin. Agreement between methods doesn't show that they're right.", "quantities": [{"quantity": "the energy of 3 CH4(g) → CHCHCH* + 4.5 H2(g), in eV", "methods_and_checks": ["Plane-wave PAW DFT. rev-vdW-DF2 made the structures and vibrations, from starts that learned potentials proposed, and r²SCAN+rVV10, optB88-vdW and RPBE are single points on those structures. optB88-vdW is close kin to rev-vdW-DF2, so their agreement shows little, and RPBE has no dispersion, so it binds large fragments too weakly. A star marks what is adsorbed. Each fragment is alone in its cell on a clean face, where a film that grows is crowded and rough. Energies are electronic, with no zero-point energy unless they say so. Against 9 binding energies of H, O and small molecules on Ru, Rh and Ir, derived from measurements, the mean absolute error was 0.33 eV (29% of the mean size) in rev-vdW-DF2, 0.49 (43%) in r²SCAN+rVV10, 0.33 (29%) in optB88-vdW and 0.29 (25%) in RPBE. In rev-vdW-DF2, all of them were too strong. RPBE's error is mostly that of NH₃ and two alkanes, which it binds too weakly or not at all. In rev-vdW-DF2, 7 differences between them of over 0.2 eV (0.61 on average) were 25% off, and 100% had the right sign. So rev-vdW-DF2 missed our pass mark (0.2 eV and 25%, with differences under 50% off and 85% right in sign). Trends between faces are barely tested. No measured case had a halogen, a precursor or a large ligand, or was on Mo or a compound."], "members": [{"member": "C54-TiSi₂(111)", "rev-vdW-DF2": 2.94, "r²SCAN+rVV10": 3.36, "optB88-vdW": 2.91, "RPBE": 4.01}, {"member": "C54-TiSi₂(131)", "rev-vdW-DF2": 2.37, "r²SCAN+rVV10": 2.74, "optB88-vdW": 2.37, "RPBE": 3.51}, {"member": "Co(0001)", "rev-vdW-DF2": 2.88, "r²SCAN+rVV10": 3.33, "optB88-vdW": 3.0, "RPBE": 4.21}, {"member": "CoAl(110)", "rev-vdW-DF2": 3.13, "r²SCAN+rVV10": 3.34, "optB88-vdW": 3.2, "RPBE": 4.37}, {"member": "CoSi₂(110)", "rev-vdW-DF2": 2.12, "r²SCAN+rVV10": 2.22, "optB88-vdW": 2.13, "RPBE": 3.12}, {"member": "CoSi₂(111)", "rev-vdW-DF2": 3.2, "r²SCAN+rVV10": 3.42, "optB88-vdW": 3.22, "RPBE": 4.14}, {"member": "Cu(111)", "rev-vdW-DF2": 4.49, "r²SCAN+rVV10": 4.55, "optB88-vdW": 4.53, "RPBE": 5.6}, {"member": "HfN(100)", "rev-vdW-DF2": 3.26, "r²SCAN+rVV10": 3.18, "optB88-vdW": 3.01, "RPBE": 4.08}, {"member": "Ir(100)", "rev-vdW-DF2": 1.59, "r²SCAN+rVV10": 1.72, "optB88-vdW": 1.67, "RPBE": 2.75}, {"member": "IrAl(110)", "rev-vdW-DF2": 3.0, "r²SCAN+rVV10": 3.29, "optB88-vdW": 3.02, "RPBE": 3.89}, {"member": "IrSi(011)", "rev-vdW-DF2": 2.91, "r²SCAN+rVV10": 3.04, "optB88-vdW": 2.97, "RPBE": 3.82}, {"member": "MnP-type RhSi(011)", "rev-vdW-DF2": 3.08, "r²SCAN+rVV10": 3.37, "optB88-vdW": 3.04, "RPBE": 3.97}, {"member": "Mo(110)", "rev-vdW-DF2": 1.71, "r²SCAN+rVV10": 1.92, "optB88-vdW": 1.84, "RPBE": 2.88}, {"member": "Mo₅Si₃(110)", "rev-vdW-DF2": 2.89, "r²SCAN+rVV10": 3.23, "optB88-vdW": 2.9, "RPBE": 3.97}, {"member": "Ni(111)", "rev-vdW-DF2": 2.96, "r²SCAN+rVV10": 3.31, "optB88-vdW": 3.05, "RPBE": 4.22}, {"member": "NiAl(100)", "rev-vdW-DF2": 1.73, "r²SCAN+rVV10": 2.0, "optB88-vdW": 1.6, "RPBE": 2.62}, {"member": "NiAl(110)", "rev-vdW-DF2": 3.73, "r²SCAN+rVV10": 3.94, "optB88-vdW": 3.71, "RPBE": 4.88}, {"member": "NiSi(010)", "rev-vdW-DF2": 2.72, "r²SCAN+rVV10": 2.87, "optB88-vdW": 2.74, "RPBE": 3.71}, {"member": "NiSi(111)", "rev-vdW-DF2": 2.45, "r²SCAN+rVV10": 2.62, "optB88-vdW": 2.39, "RPBE": 3.35}, {"member": "NiSi₂(111)", "rev-vdW-DF2": 3.31, "r²SCAN+rVV10": 3.6, "optB88-vdW": 3.26, "RPBE": 4.2}, {"member": "Ni₂Al₃(10-11)", "rev-vdW-DF2": 2.36, "r²SCAN+rVV10": 2.65, "optB88-vdW": 2.23, "RPBE": 3.26}, {"member": "Pt(111)", "rev-vdW-DF2": 2.82, "r²SCAN+rVV10": 2.91, "optB88-vdW": 2.94, "RPBE": 4.06}, {"member": "PtSi(011)", "rev-vdW-DF2": 2.91, "r²SCAN+rVV10": 3.09, "optB88-vdW": 2.9, "RPBE": 3.72}, {"member": "Rh(100)", "rev-vdW-DF2": 2.18, "r²SCAN+rVV10": 2.35, "optB88-vdW": 2.23, "RPBE": 3.37}, {"member": "Rh(211)", "rev-vdW-DF2": 2.35, "r²SCAN+rVV10": 2.5, "optB88-vdW": 2.44, "RPBE": 3.67}, {"member": "RhAl(110)", "rev-vdW-DF2": 3.74, "r²SCAN+rVV10": 4.05, "optB88-vdW": 3.79, "RPBE": 4.81}, {"member": "TaSi₂(10-12)", "rev-vdW-DF2": 2.34, "r²SCAN+rVV10": 2.51, "optB88-vdW": 2.34, "RPBE": 3.32}, {"member": "TiN(100)", "rev-vdW-DF2": 4.73, "r²SCAN+rVV10": 4.91, "optB88-vdW": 4.49, "RPBE": 5.47}, {"member": "hexagonal MoSi₂(10-11)", "rev-vdW-DF2": 2.33, "r²SCAN+rVV10": 2.62, "optB88-vdW": 2.32, "RPBE": 3.53}, {"member": "tetragonal MoSi₂(112)", "rev-vdW-DF2": 3.19, "r²SCAN+rVV10": 3.51, "optB88-vdW": 3.15, "RPBE": 4.06}, {"member": "tetragonal WSi₂(112)", "rev-vdW-DF2": 3.05, "r²SCAN+rVV10": 3.33, "optB88-vdW": 3.02, "RPBE": 3.92}, {"member": "δ-Ni₂Si(100)", "rev-vdW-DF2": 3.17, "r²SCAN+rVV10": 3.37, "optB88-vdW": 3.22, "RPBE": 4.17}, {"member": "η₂-CuAl(001)", "rev-vdW-DF2": 3.18, "r²SCAN+rVV10": 3.64, "optB88-vdW": 3.04, "RPBE": 4.06}, {"member": "θ-CuAl₂(001)", "rev-vdW-DF2": 2.93, "r²SCAN+rVV10": 3.33, "optB88-vdW": 2.74, "RPBE": 3.69}, {"member": "θ-CuAl₂(101)", "note": "It moves an atom of the slab by 1.05 Å, so it doesn't simply lie on the face as that was cut.", "rev-vdW-DF2": 3.67, "r²SCAN+rVV10": 4.04, "optB88-vdW": 3.55, "RPBE": 4.52}], "agreement": {"margin": 0.05, "all methods but RPBE": {"on_each_member's_sign": {"agree": 35, "disagree": 0}, "on_each_pair's_order": {"agree": 483, "disagree": 34, "too_close_to_tell": 78}}, "all methods": {"on_each_member's_sign": {"agree": 35, "disagree": 0}, "on_each_pair's_order": {"agree": 458, "disagree": 61, "too_close_to_tell": 76}}, "r²SCAN+rVV10 against rev-vdW-DF2": {"on_each_member's_sign": {"agree": 35, "disagree": 0}, "on_each_pair's_order": {"agree": 508, "disagree": 15, "too_close_to_tell": 72}, "mean_difference": 0.241, "mean_absolute_difference_as_percent_of_the_mean_size": 8.5, "mean_absolute_difference_in_changes_between_members_as_percent_of_their_mean_size": 17.8}, "optB88-vdW against rev-vdW-DF2": {"on_each_member's_sign": {"agree": 35, "disagree": 0}, "on_each_pair's_order": {"agree": 510, "disagree": 7, "too_close_to_tell": 78}, "mean_difference": -0.0131, "mean_absolute_difference_as_percent_of_the_mean_size": 2.5, "mean_absolute_difference_in_changes_between_members_as_percent_of_their_mean_size": 14.3}, "RPBE against rev-vdW-DF2": {"on_each_member's_sign": {"agree": 35, "disagree": 0}, "on_each_pair's_order": {"agree": 491, "disagree": 36, "too_close_to_tell": 68}, "mean_difference": 1.01, "mean_absolute_difference_as_percent_of_the_mean_size": 35.0, "mean_absolute_difference_in_changes_between_members_as_percent_of_their_mean_size": 25.4}}}]}